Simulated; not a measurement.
{"material": "amorphous SiO₂/largely crystalline HfO₂ with an oxide layer of 75% Sr and 25% B", "family": "dipole layers between amorphous silica and largely crystalline hafnia", "design": {"dopant": "B", "codopant": "Sr", "share": 75}, "added_cations_1e14_per_cm2": {"B": 1.81, "Sr": 5.44}, "method": "Learned potentials made this structure. NEP89 quenched the two films, and PET-MAD relaxed them, and then, with every mass set to 25 u, melted the middle of the stack at 5000 K, held it at 3200 K for 4.5 ps, cooled it to 1400 K in 9 ps and then to 100 K, and relaxed it. r²SCAN at 500 eV (PAW, Γ point, dipole correction) then relaxed it for up to 12 steps, towards 0.12 eV/Å. Atoms tagged 0 stayed where the potentials put them, and those tagged 2 moved as one body. The undoped stacks' and crystalline oxides' values were calculated beforehand in the DFT code, with the same PAW files. A threshold shift is the vacuum step of a blank, which is the same stack with a layer of HfO₂, less this stack's.", "check_against_measurements": "This method missed its check: for six elements, differences between mean shifts were 0.32 V off, where 0.25 was allowed and predicting no change gives 0.44. That supports a large change's direction, and not its size. The other quantities are unchecked. No measured shift was compared for B. Measured with Sr alone, in other stacks: the most negative of five caps of unknown dose (Kirsch et al., Applied Physics Letters, 2008), whose shifts were 0.25 to 0.6 V in size (Sivasubramani et al., VLSI Symposium 2007).", "limits": "There is no silicon channel, gate metal or fixed charge, and the layer was put at the interface by hand. The potentials have no explicit long-range electrostatics. PET-MAD's energies favour large dipoles more than r²SCAN's do, so it probably exaggerates differences between layers. The slab's free faces can set its gap. The melt's height is fixed by an assumed volume for each oxide, which the added thickness mostly repeats.", "note": "This is one small glass. Its step scatters from glass to glass by 0.6 to 1.2 V, depending on the layer, so only the mean of many is a prediction. A state's shares are as the DFT code divides it among the atoms, and another division would give other shares.", "zero_of_the_shifts": "The blank only adds HfO₂ to HfO₂, which should shift nothing, yet its vacuum step lies 0.26 ± 0.05 V from that of the stack with no layer, for an unknown cause. So the zero of these shifts is unsure by about that much, and those from the blank were mostly more negative than the measured ones.", "threshold_shift_of_all_cells_V": {"mean": -0.932, "standard_error": 0.089, "cells": 127, "mean_from_the_stack_with_no_layer": -0.661}, "r2SCAN": {"vacuum_step_hafnia_less_silica_eV": -1.038, "slab_gap_eV": 3.744, "highest_filled_state_shares": {"O": 0.94, "Si": 0.05, "Hf": 0.0, "Sr": 0.01, "B": 0.0}, "lowest_empty_state_shares": {"O": 0.47, "Si": 0.0, "Hf": 0.53, "Sr": 0.0, "B": 0.0}, "threshold_shift_V": 0.031, "largest_force_left_eV_per_angstrom": 0.082, "dopants": {"B": {"effective_coordination_number": 2.94, "oxygen_bond_angstrom": 1.37, "share_of_its_oxygens_on_Si": 0.33, "share_of_its_oxygens_on_Hf": 0.67}, "Sr": {"effective_coordination_number": 5.78, "oxygen_bond_angstrom": 2.566, "share_of_its_oxygens_on_Si": 0.31, "share_of_its_oxygens_on_Hf": 0.75}}, "Si_O_Si_bridges": 44, "oxygens_on_one_Si": 8, "O_O_bonds": 0}, "structure_from_the_learned_potentials": {"cell_angstrom": [10.5, 10.5, 29.0], "elements": "O Si O Si O O O O O O Si O Si O O O O Si O Si O O O Si O O Si O O O O Si Si Si O O Si O Si O O O O O O O Si Si Si O Si O Si Si O Si O O O O Si O Si Si O O O O O O Si O O Hf O O Hf Hf Hf Hf O Hf O O Hf O Hf Hf Hf Hf O Hf O O O Hf O O Hf Hf O O O O O O O O O O O Hf Hf O O O O O Hf O Hf Hf O Hf Hf O O O Hf O O O O O O O Hf O O O O O O O Sr O O Sr O O O O Sr O Sr B O Sr B O Sr", "tags": "01110011101001001010010001100110000011100011000111010000011110111111101121121222211212222111122112211222212212121121222121121112222112111112121111111111111111111", "positions_angstrom": [[3.092, 1.121, 7.626], [0.085, 8.541, 11.337], [5.165, 5.978, 10.061], [5.831, 9.025, 10.817], [2.183, 6.984, 5.834], [3.866, 6.94, 7.875], [4.248, 8.899, 10.441], [9.882, 8.316, 9.857], [3.08, 1.26, 14.061], [9.058, 6.115, 8.544], [2.805, 9.575, 10.76], [5.565, 9.463, 7.467], [1.804, 0.98, 8.591], [0.347, 6.371, 10.701], [3.583, 2.873, 5.812], [0.832, 9.074, 6.473], [9.362, 1.73, 10.124], [8.568, 6.41, 7.033], [2.083, 10.084, 9.414], [7.041, 9.083, 8.029], [3.903, 4.361, 8.108], [10.209, 8.0, 12.856], [1.005, 6.893, 8.146], [4.42, 4.039, 6.594], [9.868, 6.897, 6.144], [4.468, 6.419, 12.872], [6.692, 1.326, 11.799], [9.535, 0.22, 5.465], [8.294, 2.97, 8.094], [0.42, 1.832, 12.181], [4.392, 1.258, 16.58], [8.001, 0.454, 5.998], [0.483, 0.132, 6.2], [3.167, 1.306, 6.02], [6.786, 10.088, 5.26], [8.024, 4.979, 6.41], [1.606, 5.422, 11.173], [6.459, 5.039, 12.128], [8.052, 4.638, 12.07], [7.524, 7.674, 7.275], [7.779, 2.079, 5.819], [0.487, 0.898, 7.646], [6.899, 9.044, 9.608], [8.85, 5.957, 12.517], [7.997, 10.326, 7.527], [5.934, 3.531, 6.801], [3.774, 6.914, 6.23], [8.193, 2.78, 9.713], [1.495, 2.598, 11.229], [1.749, 8.49, 11.402], [7.532, 3.424, 6.743], [0.881, 4.013, 10.913], [3.947, 5.738, 8.982], [5.308, 9.598, 5.87], [4.627, 8.132, 5.519], [0.841, 7.464, 6.622], [4.285, 0.281, 5.453], [6.845, 2.047, 10.333], [6.282, 7.738, 11.678], [10.156, 10.072, 11.498], [9.649, 1.054, 11.566], [4.343, 5.45, 5.766], [10.31, 6.861, 9.258], [5.498, 6.293, 11.66], [8.352, 4.176, 10.528], [2.014, 5.512, 12.678], [1.751, 2.066, 9.733], [2.698, 5.67, 10.0], [8.24, 1.018, 12.419], [1.712, 0.873, 5.388], [9.181, 6.991, 13.7], [8.484, 3.535, 13.122], [3.737, 3.072, 21.734], [10.38, 1.295, 17.146], [9.488, 7.965, 17.804], [8.938, 8.318, 23.688], [2.828, 0.273, 15.846], [10.234, 3.067, 23.316], [2.323, 8.32, 22.216], [4.986, 3.068, 23.318], [6.458, 10.068, 21.926], [6.222, 0.77, 17.114], [6.18, 9.113, 17.265], [8.987, 6.567, 21.73], [8.646, 10.175, 19.559], [8.937, 1.32, 23.688], [10.234, 6.567, 23.316], [10.236, 10.067, 23.317], [7.572, 1.318, 22.213], [10.117, 6.314, 17.033], [2.82, 9.937, 17.844], [6.232, 2.867, 19.587], [6.867, 0.556, 15.274], [8.986, 10.066, 21.731], [3.689, 8.321, 23.692], [6.249, 4.738, 16.975], [9.307, 1.745, 15.552], [3.688, 4.824, 23.692], [2.322, 4.821, 22.217], [1.154, 8.865, 18.204], [8.285, 0.292, 17.714], [0.879, 4.818, 23.738], [3.688, 1.321, 23.691], [8.938, 4.819, 23.689], [1.209, 6.57, 21.927], [3.38, 9.037, 15.09], [8.988, 3.068, 21.73], [6.131, 8.317, 23.736], [4.946, 5.684, 15.919], [6.46, 3.067, 21.928], [7.464, 4.699, 20.065], [4.986, 10.067, 23.317], [7.679, 2.285, 14.456], [7.868, 8.352, 20.038], [6.13, 1.317, 23.739], [5.013, 4.238, 18.64], [1.209, 3.068, 21.929], [1.209, 10.07, 21.928], [7.573, 4.818, 22.213], [2.471, 1.214, 20.15], [2.321, 1.319, 22.217], [8.05, 6.459, 19.25], [2.888, 2.528, 12.089], [7.572, 8.318, 22.213], [3.686, 10.21, 19.658], [1.896, 4.608, 20.041], [7.678, 1.37, 20.152], [3.737, 10.069, 21.733], [4.985, 6.567, 23.316], [6.458, 6.567, 21.926], [3.738, 6.571, 21.732], [8.132, 5.579, 17.278], [0.021, 2.75, 18.621], [0.88, 8.318, 23.74], [5.114, 1.204, 19.203], [9.945, 5.593, 19.077], [0.028, 3.963, 20.052], [6.895, 2.677, 17.76], [0.634, 9.943, 16.432], [0.88, 1.317, 23.74], [1.468, 6.961, 17.47], [6.13, 4.817, 23.738], [0.021, 10.361, 19.029], [5.006, 8.643, 19.292], [3.643, 6.44, 19.224], [6.546, 3.604, 15.343], [5.992, 10.384, 11.658], [5.486, 7.831, 14.825], [1.648, 1.881, 16.586], [6.226, 6.901, 18.322], [7.911, 7.719, 14.324], [3.026, 0.166, 11.925], [8.738, 9.488, 15.674], [10.143, 6.554, 14.994], [4.473, 4.046, 13.81], [3.022, 1.274, 12.745], [2.279, 8.526, 19.961], [2.047, 7.455, 13.912], [5.834, 8.263, 18.289], [6.051, 2.183, 12.972], [2.93, 2.782, 18.416]]}, "structure_after_r2SCAN": {"cell_angstrom": [10.5, 10.5, 29.0], "elements": "O Si O Si O O O O O O Si O Si O O O O Si O Si O O O Si O O Si O O O O Si Si Si O O Si O Si O O O O O O O Si Si Si O Si O Si Si O Si O O O O Si O Si Si O O O O O O Si O O Hf O O Hf Hf Hf Hf O Hf O O Hf O Hf Hf Hf Hf O Hf O O O Hf O O Hf Hf O O O O O O O O O O O Hf Hf O O O O O Hf O Hf Hf O Hf Hf O O O Hf O O O O O O O Hf O O O O O O O Sr O O Sr O O O O Sr O Sr B O Sr B O Sr", "tags": "01110011101001001010010001100110000011100011000111010000011110111111101121121222211212222111122112211222212212121121222121121112222112111112121111111111111111111", "positions_angstrom": [[3.092, 1.121, 7.626], [0.149, 8.586, 11.276], [5.214, 5.961, 9.989], [5.844, 8.998, 10.805], [2.183, 6.984, 5.834], [3.866, 6.94, 7.875], [4.274, 8.915, 10.39], [9.899, 8.38, 9.806], [3.252, 1.466, 13.851], [9.058, 6.115, 8.544], [2.841, 9.605, 10.719], [5.565, 9.463, 7.467], [1.804, 0.98, 8.591], [0.398, 6.49, 10.689], [3.583, 2.873, 5.812], [0.832, 9.074, 6.473], [9.414, 1.755, 10.09], [8.568, 6.41, 7.033], [2.081, 10.077, 9.38], [7.041, 9.083, 8.029], [3.903, 4.361, 8.108], [10.182, 8.062, 12.772], [1.005, 6.893, 8.146], [4.42, 4.039, 6.594], [9.868, 6.897, 6.144], [4.405, 6.355, 12.751], [6.739, 1.273, 11.734], [9.535, 0.22, 5.465], [8.294, 2.97, 8.094], [0.455, 1.935, 12.151], [4.446, 1.27, 16.313], [8.001, 0.454, 5.998], [0.483, 0.132, 6.2], [3.167, 1.306, 6.02], [6.786, 10.088, 5.26], [8.024, 4.979, 6.41], [1.593, 5.46, 11.154], [6.454, 5.024, 12.081], [8.041, 4.654, 11.94], [7.524, 7.674, 7.275], [7.779, 2.079, 5.819], [0.487, 0.898, 7.646], [6.918, 9.009, 9.605], [8.828, 6.017, 12.251], [7.997, 10.326, 7.527], [5.934, 3.531, 6.801], [3.774, 6.914, 6.23], [8.193, 2.733, 9.678], [1.47, 2.702, 11.137], [1.809, 8.53, 11.402], [7.532, 3.424, 6.743], [0.825, 4.096, 10.773], [3.947, 5.738, 8.982], [5.308, 9.598, 5.87], [4.627, 8.132, 5.519], [0.841, 7.464, 6.622], [4.285, 0.281, 5.453], [6.876, 1.922, 10.24], [6.255, 7.707, 11.673], [10.31, 10.146, 11.448], [9.72, 1.098, 11.53], [4.343, 5.45, 5.766], [10.299, 6.901, 9.242], [5.488, 6.255, 11.594], [8.27, 4.164, 10.413], [1.936, 5.466, 12.676], [1.715, 2.107, 9.673], [2.736, 5.7, 10.033], [8.298, 1.002, 12.358], [1.712, 0.873, 5.388], [9.16, 6.968, 13.494], [8.576, 3.575, 12.966], [3.802, 3.038, 21.347], [10.454, 1.28, 16.841], [9.579, 7.92, 17.496], [9.002, 8.284, 23.302], [2.898, 0.322, 15.525], [10.299, 3.033, 22.93], [2.388, 8.285, 21.829], [5.051, 3.033, 22.931], [6.522, 10.033, 21.54], [6.27, 0.725, 16.843], [6.198, 9.07, 16.922], [9.051, 6.532, 21.344], [8.732, 10.139, 19.194], [9.002, 1.286, 23.302], [10.299, 6.532, 22.93], [10.3, 10.032, 22.931], [7.636, 1.283, 21.826], [10.163, 6.245, 16.726], [2.882, 9.898, 17.468], [6.307, 2.837, 19.249], [6.906, 0.614, 15.0], [9.051, 10.032, 21.344], [3.753, 8.286, 23.305], [6.259, 4.816, 16.745], [9.363, 1.808, 15.302], [3.752, 4.79, 23.306], [2.386, 4.786, 21.83], [1.205, 8.832, 17.803], [8.331, 0.232, 17.362], [0.943, 4.783, 23.352], [3.752, 1.286, 23.304], [9.002, 4.785, 23.302], [1.274, 6.535, 21.541], [3.424, 9.121, 14.712], [9.052, 3.034, 21.343], [6.196, 8.282, 23.35], [4.844, 5.727, 15.804], [6.524, 3.033, 21.541], [7.534, 4.667, 19.693], [5.05, 10.032, 22.931], [7.696, 2.388, 14.304], [7.914, 8.337, 19.67], [6.195, 1.283, 23.352], [5.059, 4.208, 18.377], [1.273, 3.034, 21.542], [1.274, 10.035, 21.542], [7.637, 4.783, 21.826], [2.523, 1.167, 19.766], [2.386, 1.285, 21.83], [8.153, 6.442, 18.932], [2.922, 2.667, 11.886], [7.636, 8.284, 21.827], [3.743, 10.17, 19.279], [1.964, 4.57, 19.66], [7.766, 1.334, 19.771], [3.802, 10.034, 21.346], [5.05, 6.532, 22.93], [6.522, 6.533, 21.539], [3.802, 6.536, 21.346], [8.208, 5.549, 16.979], [0.052, 2.716, 18.308], [0.944, 8.284, 23.354], [5.199, 1.143, 18.888], [10.038, 5.555, 18.744], [0.091, 3.923, 19.724], [6.931, 2.66, 17.411], [0.693, 9.935, 16.048], [0.944, 1.283, 23.354], [1.543, 6.956, 16.981], [6.195, 4.782, 23.352], [0.098, 10.344, 18.647], [5.043, 8.572, 18.945], [3.669, 6.402, 18.806], [6.57, 3.778, 15.069], [6.043, 10.327, 11.681], [5.485, 7.843, 14.574], [1.701, 1.902, 16.282], [6.32, 6.864, 17.98], [7.9, 7.665, 14.164], [3.095, 0.295, 11.764], [8.8, 9.566, 15.248], [10.13, 6.418, 14.712], [4.427, 4.012, 13.691], [3.115, 1.422, 12.539], [2.308, 8.483, 19.564], [2.012, 7.372, 13.976], [5.889, 8.213, 17.95], [6.096, 2.22, 12.826], [3.007, 2.778, 18.112]]}, "run_times": ["melt and quench of 2 cells with the learned potential PET-MAD, 64 runs (161 atoms): 2,542 to 6,473 s each on 4 vCPUs (AMD EPYC, Intel Xeon).", "r²SCAN relaxation, 127 runs (161 atoms): 115 to 875 s each on 16 vCPUs (AMD EPYC, Intel Xeon).", "HSE06 single point, 4 runs (161 atoms): 391 to 465 s each on 16 vCPUs (AMD EPYC)."]}